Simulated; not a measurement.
{"formula": "Cu2BeGeS4", "space_group": "I-42m", "property": "piezoelectric response", "method": {"name": "r²SCAN, from the Berry phases and stresses of strained cells, the Born charges and the vibrations at Γ, at 0 K", "program": "dft", "known_error": "In our tests of r²SCAN on three crystals like wurtzite, d₃₃ was 2 to 20% from the measured one, and a soft crystal's coefficients, or those whose electrons' and atoms' parts largely cancel, can be much further off."}, "notes": ["The coefficients are the independent ones of one domain, in Voigt's notation, with x along a and y in the plane of a and b. e is for a held strain, and d for a free crystal.", "The remaining notes are on the crystal's structure and ground state.", "r²SCAN puts Cu's and Ag's filled d levels too high, so such a compound's gap is typically 0.6 to 1.1 eV too narrow, and can close."], "caution": "Some of these results are doubtful; see the notes after them.", "values": {"largest_longitudinal_e_C_per_m2": 0.08, "largest_longitudinal_d_pC_per_N": 0.7, "largest_shear_d_pC_per_N": 1.3, "size_of_hydrostatic_d_pC_per_N": 0.0, "largest_longitudinal_g_mV_m_per_N": 7.5, "largest_thickness_coupling_k2_percent": 0.0, "largest_shear_thickness_coupling_k2_percent": 0.1, "largest_clamped_film_e31f_C_per_m2": 0.07, "largest_harvesting_figure_GPa": 0.1, "e_C_per_m2": {"e14": -0.07, "e36": -0.05}, "d_pC_per_N": {"d14": -1.3, "d36": -0.9}, "elastic_constants_GPa": {"C11": 124, "C12": 70.3, "C13": 70.1, "C33": 131, "C44": 58.6, "C66": 58.7}}, "structure": {"cell": {"a": 5.072, "c": 10.663}, "sites": [["Cu", "4d", 0, 0.5, 0.25], ["Be", "2a", 0, 0, 0], ["Ge", "2b", 0, 0, 0.5], ["S", "8i", 0.2398, 0.2398, 0.1198]], "relaxed_in": "r²SCAN", "starting_structure": "a calculated one, made by putting other elements into a structure from the Materials Project or the Crystallography Open Database and relaxing it with the learned potential PET-OMat"}, "ground_state": {"method": "r²SCAN", "program": "dft", "energy_above_hull_meV_per_atom": 26, "magnetic_order": "none"}, "notes_on_the_results": {"notes": ["The longitudinal e is largest in size along (x, y, z) = (0.58, 0.58, 0.58), at −0.08 C/m². Of that, −0.69 comes from the electrons with the atoms held, and +0.61 from the atoms' shifts.", "A plate's most nearly longitudinal thickness vibration has a coupling k² of under 0.1%, however the plate is cut. A shear thickness vibration's k² is up to 0.1%, with the normal along the lattice's [110]. Its motion is along (x, y, z) = (0.00, 0.00, 1.00), with an e of 0.07 C/m² in size and a stiffness at zero field of 58.6 GPa. The static permittivity along that normal is 10.2.", "In a film that its substrate holds in the plane, the transverse coefficient e₃₁,f, which is the charge on its faces for a stretch in the plane, is up to 0.07 C/m² in size, with the film's normal along a. With that normal, e₃₁,f is −0.07 C/m² for a stretch along (x, y, z) = (0.00, 0.71, 0.71), against +0.07 for one across that. Of the −0.07, −0.62 comes from the electrons with the atoms held, and +0.55 from the atoms' shifts. The harvesting figure e₃₁,f²/ε is up to 0.1 GPa, with the normal along a, where the film's relative permittivity is 10.2.", "In size, the largest longitudinal d is 0.7 pC/N, along (x, y, z) = (0.58, 0.58, 0.58). The largest voltage coefficient g of a plate with electrodes on its faces, which is d over the free crystal's permittivity, both along its normal, is 7.5 mV m/N, along (x, y, z) = (0.57, 0.57, 0.58). The largest shear coefficient of any cut is 1.3 pC/N in size, with the field along a, and the shear in the plane normal to the field. The crystal isn't polar, so an equal pressure on all sides gives no polarisation.", "No total e here reaches 0.1 C/m², and two programs' values can differ by 0.02 C/m², so e and the figures that follow from it are rough."]}, "run_times": {"this_property": ["r²SCAN DFPT Γ-point phonons, permittivity and Born charges with their ground state (8 atoms, 288 k-points, further k-points of its own for the field's response): 40 s on 16 vCPUs (AMD EPYC).", "r²SCAN single point with Berry-phase polarisation, 3 runs (8 atoms, 9×9×9 k-mesh): 48 to 62 s each on 4 vCPUs (AMD EPYC), summing to 2.8 min.", "r²SCAN single point with Berry-phase polarisation, 2 runs (8 atoms, 9×9×9 k-mesh): 25 to 27 s each on 16 vCPUs (AMD EPYC).", "Together these used 36 vCPU-minutes."]}}